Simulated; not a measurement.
{"formula": "C26H20MnN10O4S2", "space_group": "P-1", "property": "Bader charges", "method": {"name": "r²SCAN+rVV10, with Bader's analysis of the density", "program": "our DFT code", "known_error": "In our tests on over 100 crystals, our DFT code's and VASP's mean charges of an element differed by 0.01 e in the median, and by about 0.3 e at most, in perchlorates, where our DFT code's match a calculation with all the electrons."}, "notes": ["Sites are numbered by element in the order of the structure's list, and are given only where an element's atoms differ by 0.05 e or more.", "A Bader charge is not an oxidation state: in a salt it's usually smaller, and in an alloy it also counts how the atoms share the space.", "Our own script averages the atoms' charges, and gives any maximum of the density on a bond between two like atoms of a non-metal or metalloid to those atoms.", "The remaining notes are on the crystal's structure and ground state.", "Without a U, the gap in r²SCAN+rVV10 of a compound with moments on an open d shell can be several times too narrow.", "r²SCAN+rVV10 can choose the wrong magnetic order, or give one to a crystal that really has none."], "caution": "The crystal's structure or ground state is in some doubt; see the notes after the results.", "structure": {"cell": {"a": 7.429, "b": 8.452, "c": 11.327, "alpha": 94.24, "beta": 109.17, "gamma": 94.61}, "sites": [["Mn", "1a", 0, 0, 0], ["C", "2i", 0.1264, 0.8431, 0.7769], ["C", "2i", 0.1071, 0.8244, 0.2574], ["C", "2i", 0.1326, 0.6698, 0.0897], ["C", "2i", 0.1628, 0.7059, 0.3358], ["C", "2i", 0.1869, 0.544, 0.16], ["C", "2i", 0.2031, 0.5622, 0.2866], ["C", "2i", 0.2666, 0.437, 0.3658], ["C", "2i", 0.3161, 0.4209, 0.7359], ["C", "2i", 0.3355, 0.3191, 0.5314], ["C", "2i", 0.3394, 0.3985, 0.8595], ["C", "2i", 0.3558, 0.2989, 0.6609], ["C", "2i", 0.4186, 0.1609, 0.7138], ["C", "2i", 0.438, 0.151, 0.8392], ["O", "2i", 0.2814, 0.1435, 0.0966], ["O", "2i", 0.2722, 0.4562, 0.4863], ["N", "2i", 0.116, 0.88, 0.8769], ["N", "2i", 0.0916, 0.8076, 0.136], ["N", "2i", 0.3273, 0.3024, 0.3399], ["N", "2i", 0.372, 0.2257, 0.4471], ["N", "2i", 0.3987, 0.2665, 0.9114], ["H", "2i", 0.0748, 0.9371, 0.2936], ["H", "2i", 0.1226, 0.6633, -0.0082], ["H", "2i", 0.1774, 0.7265, 0.4338], ["H", "2i", 0.2174, 0.4347, 0.1178], ["H", "2i", 0.316, 0.2013, 0.1805], ["H", "2i", 0.2683, 0.5309, 0.6992], ["H", "2i", 0.3447, 0.2, 0.0447], ["H", "2i", 0.3103, 0.4915, 0.9201], ["H", "2i", 0.4518, 0.0639, 0.6593], ["H", "2i", 0.4887, 0.0461, 0.8834], ["S", "2i", 0.1398, 0.7975, 0.6395]], "relaxed_in": "r²SCAN+rVV10", "starting_structure": "a measured one from the Crystallography Open Database"}, "values": {"mean_charges_e": {"Mn": 1.58, "C": 0.38, "O": -1.22, "N": -1.12, "H": 0.21, "S": 0.19}, "charges_of_unlike_sites_e": {"C1": 0.49, "C2": 0.56, "C3": 0.54, "C4": 0.0, "C5": -0.01, "C6": 0.02, "C7": 1.15, "C8": -0.03, "C9": 1.13, "C10": 0.55, "C11": 0.01, "C12": 0.0, "C13": 0.56, "O1": -1.29, "O2": -1.14, "N1": -1.47, "N2": -1.33, "N3": -0.76, "N4": -0.72, "N5": -1.31, "H1": 0.11, "H2": 0.1, "H3": 0.11, "H4": 0.09, "H5": 0.63, "H6": 0.13, "H7": 0.63, "H8": 0.06, "H9": 0.12, "H10": 0.12}, "mean_basin_volumes_Å3": {"Mn": 10.2, "C": 9.6, "O": 15.9, "N": 16.0, "H": 5.3, "S": 32.6}}, "ground_state": {"method": "r²SCAN+rVV10", "program": "our DFT code", "energy_above_hull_meV_per_atom": 257, "magnetic_order": "ferromagnetic", "kind_of_order_is_decided_in_this_method": false}, "notes_on_the_results": {"notes": ["The remaining notes are on the crystal's structure and ground state.", "Its volume ends 8% smaller and its cell's a ends 7% shorter than in the measured structure from which it began. The calculation leaves out thermal and zero-point expansion.", "The magnetic order is undecided, since the lowest states are too close to rank with confidence. The spins lie 7.4 Å or more apart and hardly couple, so they would be paramagnetic at all but the lowest temperatures."]}, "run_times": {"this_property": ["Our DFT code, r²SCAN+rVV10 single point with Bader charges (63 atoms, 72 k-points, spin-polarised): 3.1 min on 16 vCPUs (Intel Xeon)."]}}